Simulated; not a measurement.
{"conductor": "Pt (fcc)", "space_group": "Fm-3m (225)", "shape": "a free-standing wire along [100]", "atoms_in_the_bare_cut's_repeat": "Pt15", "nominal_diameter_nm_at_PBEsol's_lattice": 0.86, "series": ["The wires of Pt (fcc) along [100]", "Conductors' bare wires of about 0.8 nm in diameter"], "about": "The ballistic conductance counts the channels that are open along the current, with the atoms at rest. It's the most that this perfect periodic structure could pass, with ideal contacts, and isn't a resistivity: a real line conducts far less once it's longer than a mean free path, and roughness can scatter its surface's states most.", "method": "Plane-wave PAW DFT in VASP, in PBEsol, r²SCAN and RPBE, at 450 eV, with the datasets Pt, about 11 Å of vacuum and no dipole correction. The structure is PBEsol's, and in r²SCAN and RPBE it's scaled evenly to that method's own bulk volume, without being relaxed again. The self-consistent run, which gives the work function, has a Gaussian smearing of 0.06 eV, and k-points that span 60 Å or more. In its fixed potential we took the bands and their slopes at 51 k-points in PBEsol, on a mesh that is 3 times as fine near the Fermi level. Our own script then continued each level linearly across its cell of that mesh, found the chemical potential at 300 K, and averaged the number of open channels over the electrons' energies. The bulk's values are calculated likewise, along the same direction. The nominal diameter and cross-section are those of a cylinder that holds the conductor's atoms at the bulk's mean volume for an atom. The excess energy is at 0 K, over as much of the bulk crystal as its atoms make. 1 fΩ m² is 10⁻¹⁵ Ω m², and one quantum is 77.5 µS.", "structure_found_by": "Of the round cuts of about this diameter through the crystal, we took the one that breaks the fewest bonds for its girth, by a count of bonds and not by DFT. It keeps PBEsol's bulk lattice along its axis, in the shortest repeat. PBEsol relaxed all its atoms, both as cut and from a shaken start with no symmetry. The shaken one ended no lower, to within 6 meV, so PBEsol then relaxed the other. Longer repeats and other packings weren't searched, so it needn't be the lowest form, and a real wire might reconstruct or break up. PBEsol's relaxation has 0.1 eV of smearing, and k-points that span 40 Å or more. With those it also tried a start with parallel moments and one with mixed signs. No moment of 0.1 μB stayed that lowers the cell by 3 meV. PBEsol's final run at that structure had no spin and a conductance along [100] of 0.512 per fΩ m². Another start ended 9 meV lower, with a largest moment of 0.18 μB and a conductance along [100] of 0.511 per fΩ m². On k-points that span 150 Å, a new start gained 7.8 meV at best. We then relaxed it once more, from that other start, with those k-points and the final run's smearing, and with each stage taking the last one's density. It then lay 8 meV below the first of those two states. The results are all at this last structure, where the other methods start from its moments, and take a start from larger ones only if it ends over 3 meV lower. Another magnetic order may be lower still.", "tests": "Our sums gave free electrons' exact conductance within 1% in one, two and three dimensions, but they can miscount at a node or a small gap, usually upwards, unless the mesh there is very fine. Several metals' bulk conductances are within about 1% of those that a second code, our DFT code, gave by another method, and CoSi's and CuAl2's within 3%. A finer mesh moved most tested bulks' by at most about 1%. In six wires, of Cu, Ru, Mo, NiAl, CoSi and NbAs, a cutoff of 600 eV, 5 Å more vacuum or denser k-points in the self-consistent run moved r²SCAN's conductance by at most 1.3%, its excess energy by 0.2% and its work function by 0.09 eV (2%). Two other settings matter more. ", "lab_check": "The conductance hasn't been checked against measurements. The work functions missed our check, on 24 clean faces of ten elements, in films of 1.5 nm or more, against Derry, Kern and Worth's recommended values (as arXiv:1902.07811 quotes them). On average r²SCAN's were 0.28 eV (5.9%) off, PBEsol's 0.20 eV (4.2%) and RPBE's 0.41 eV (8.7%), mostly too low, where our mark was 5%. Their changes between faces were 38 to 43% off, against a mark of 35%, though about 89% had the right sign.", "doubts": ["Some of these results are doubtful; see the notes after them."], "results": {"PBEsol": {"ballistic_conductance_along": {"[100]": {"in_quanta_of_2e2_over_h": 3.76, "per_area_of_the_cross_section_per_fOhm_m2": 0.506, "the_bulk's_per_fOhm_m2": 2.19, "over_the_bulk's": 0.232, "quanta_with_the_chemical_potential_shifted_by_eV": {"-0.2": 6.15, "-0.1": 5.7, "+0.1": 5.54, "+0.2": 5.37}, "percent_in_the_up_spin": 49, "conductivity_over_the_bulk's_if_all_states_had_one_lifetime": 0.0621}}, "density_of_states_at_the_chemical_potential_per_eV_and_atom_of_the_conductor": 1.77, "the_bulk's_density_of_states": 2.0, "work_function_eV": 5.38, "excess_energy_eV_per_atom": 1.086, "excess_energy_per_nominal_surface_J_m2": 2.48, "moments_in_the_atoms'_spheres_muB": {"least": 0.02, "most": 0.18, "sum": 1.23}}, "r²SCAN": {"lengths_scaled_by": 1.0068, "ballistic_conductance_along": {"[100]": {"in_quanta_of_2e2_over_h": 4.63, "per_area_of_the_cross_section_per_fOhm_m2": 0.615, "the_bulk's_per_fOhm_m2": 2.07, "over_the_bulk's": 0.298, "quanta_with_the_chemical_potential_shifted_by_eV": {"-0.2": 6.17, "-0.1": 5.38, "+0.1": 4.04, "+0.2": 5.29}, "percent_in_the_up_spin": 51, "conductivity_over_the_bulk's_if_all_states_had_one_lifetime": 0.126}}, "density_of_states_at_the_chemical_potential_per_eV_and_atom_of_the_conductor": 1.26, "the_bulk's_density_of_states": 1.97, "work_function_eV": 5.33, "excess_energy_eV_per_atom": 0.999, "excess_energy_per_nominal_surface_J_m2": 2.25, "moments_in_the_atoms'_spheres_muB": {"least": 0.04, "most": 0.34, "sum": 2.62}}, "RPBE": {"lengths_scaled_by": 1.0189, "ballistic_conductance_along": {"[100]": {"in_quanta_of_2e2_over_h": 4.29, "per_area_of_the_cross_section_per_fOhm_m2": 0.557, "the_bulk's_per_fOhm_m2": 2.06, "over_the_bulk's": 0.27, "quanta_with_the_chemical_potential_shifted_by_eV": {"-0.2": 6.26, "-0.1": 5.97, "+0.1": 4.93, "+0.2": 5.19}, "percent_in_the_up_spin": 50, "conductivity_over_the_bulk's_if_all_states_had_one_lifetime": 0.0848}}, "density_of_states_at_the_chemical_potential_per_eV_and_atom_of_the_conductor": 1.79, "the_bulk's_density_of_states": 2.21, "work_function_eV": 5.16, "excess_energy_eV_per_atom": 0.796, "excess_energy_per_nominal_surface_J_m2": 1.75, "moments_in_the_atoms'_spheres_muB": {"least": 0.04, "most": 0.22, "sum": 1.77}}, "PBEsol+SOC": {"no_result": "It's magnetic in PBEsol, and we added spin–orbit coupling only where there are no moments."}}, "agreement_on_the_conductance_per_area": {"[100]": {"range_across_methods_as_percent_of_their_mean": 19, "it_is": "below the bulk's in every method"}}, "inside_the_wire": {"about": "In PBEsol. The shares of the conductance along [100] weigh each state by its projections on the atoms' spheres, which favour d orbitals.", "a_bond_joins_atoms_of_the_ideal_cut_within_A": 3.32, "percent_of_the_bulk's_bonds_lost": 32, "mean_change_in_a_bond's_length_percent": -2.2, "widest_distance_across_between_nuclei_A": 7.8, "percent_of_atoms_that_lost_a_bond": 80, "percent_of_the_conductance_on_those": 82}, "structure_in_PBEsol": {"repeat_A": [[3.9171, 0.0, 0.0]], "currents'_directions": {"[100]": [1.0, 0.0, 0.0]}, "atoms_A": [["Pt", 0.0, 3.805, 8.357], ["Pt", 1.959, 5.098, 7.043], ["Pt", 1.959, 5.098, 9.671], ["Pt", 0.0, 6.676, 8.357], ["Pt", 1.959, 2.412, 6.974], ["Pt", 1.959, 2.412, 9.74], ["Pt", 0.0, 3.663, 11.058], ["Pt", 0.0, 3.663, 5.657], ["Pt", 0.0, 1.213, 8.357], ["Pt", 0.0, 6.427, 5.644], ["Pt", 0.0, 6.427, 11.07], ["Pt", 1.959, 7.706, 9.784], ["Pt", 1.959, 7.706, 6.931], ["Pt", 1.959, 5.035, 4.455], ["Pt", 1.959, 5.035, 12.259]], "their_moments_muB": [0.12, 0.08, 0.08, 0.13, 0.06, 0.06, 0.05, 0.05, 0.18, 0.05, 0.05, 0.14, 0.14, 0.02, 0.02]}, "notes_on_the_results": {"doubts": ["In PBEsol two starts ended in different states of the spins, and this is the lowest that we found.", "In PBEsol the conductance changes by over half within 0.1 eV of the chemical potential, so a small error in the levels would move it much."]}, "run_times": ["PBEsol relaxation of a bulk crystal, in VASP, 2 runs (1 atoms): 8 to 11 s each on 16 vCPUs (AMD EPYC).", "PBEsol bands of a bulk crystal, in VASP (1 atoms): 111 s on 16 vCPUs (AMD EPYC).", "r²SCAN relaxation of a bulk crystal, in VASP, 2 runs (1 atoms): 14 to 28 s each on 16 vCPUs (AMD EPYC).", "r²SCAN bands of a bulk crystal, in VASP (1 atoms): 319 s on 16 vCPUs (AMD EPYC).", "RPBE relaxation of a bulk crystal, in VASP, 2 runs (1 atoms): 6 to 22 s each on 16 vCPUs (AMD EPYC).", "RPBE bands of a bulk crystal, in VASP (1 atoms): 39 s on 16 vCPUs (AMD EPYC).", "PBEsol bands with spin–orbit coupling of a bulk crystal, in VASP (1 atoms): 564 s on 16 vCPUs (AMD EPYC).", "PBEsol relaxation of a wire, in VASP, 3 runs (15 atoms): 53 to 258 s each on 32 vCPUs (AMD EPYC, Intel Xeon).", "PBEsol single point of a wire, in VASP, 7 runs (15 atoms): 108 to 724 s each on 32 vCPUs (AMD EPYC, Intel Xeon).", "PBEsol bands of a wire, in VASP, 2 runs (15 atoms): 439 to 1,125 s each on 32 vCPUs (AMD EPYC).", "PBEsol single point of a bulk crystal, in VASP (1 atoms): 16 s on 16 vCPUs (Intel Xeon).", "r²SCAN bands of a wire, in VASP, 2 runs (15 atoms): 673 to 1,250 s each on 32 vCPUs (AMD EPYC).", "r²SCAN single point of a bulk crystal, in VASP (1 atoms): 41 s on 16 vCPUs (AMD EPYC).", "RPBE bands of a wire, in VASP, 2 runs (15 atoms): 348 to 854 s each on 32 vCPUs (AMD EPYC, Intel Xeon).", "RPBE single point of a bulk crystal, in VASP (1 atoms): 17 s on 16 vCPUs (Intel Xeon).", "PBEsol relaxation and then bands of a wire, in VASP (15 atoms): 1,316 s on 32 vCPUs (AMD EPYC).", "r²SCAN single point of a wire, in VASP (15 atoms): 555 s on 32 vCPUs (Intel Xeon).", "RPBE single point of a wire, in VASP (15 atoms): 272 s on 32 vCPUs (AMD EPYC)."]}